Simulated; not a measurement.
{"formula": "CsNp2F7", "space_group": "Amm2", "property": "magnetic ordering temperature, exchange couplings and magnons", "method": {"name": "r²SCAN+U (U = 1 eV on Np) fit to collinear orders' energies, with a classical Monte Carlo", "program": "The DFT code and UppASD 6.0.2", "known_error": "Our tests had too few crystals with such spins to give its error."}, "notes": ["The couplings are from the energies of collinear orders, with the relaxed crystal held. 14 runs were made, in cells of up to 40 atoms. The k-meshes have 12 to 24 points.", "The Curie–Weiss temperature is much rougher than an ordering temperature, and can have the wrong sign where couplings compete.", "With the same couplings, quantum spins S would have mean-field and Curie–Weiss temperatures (S + 1)/S times as large as these classical ones.", "With a U the couplings and magnons may still be too strong. Classical spins order too low, which can hide that in the temperature.", "The remaining notes are on the crystal's structure and ground state.", "The ground state's moments on neptunium are the spins alone, without the orbital moments that spin–orbit coupling brings. The real moments on neptunium, and their order, may be quite different, or they may vanish.", "An order of f orbitals can distort a crystal far more here than it really does.", "With spin–orbit coupling a gap in r²SCAN+U is usually too narrow, so it needn't be nearer the real one than the gap without.", "r²SCAN+U can choose the wrong magnetic order, or give one to a crystal that really has none."], "caution": "Some of these results are doubtful; see the notes after them.", "structure": {"cell": {"a": 4.63, "b": 12.158, "c": 7.407}, "sites": [["Cs", "2a", 0, 0, 0], ["Np", "4e", 0.5, 0.1914, 0.4969], ["F", "2b", 0.5, 0, 0.4848], ["F", "4d", 0, 0.2146, 0.515], ["F", "4e", 0.5, 0.1459, 0.8071], ["F", "4e", 0.5, 0.1475, 0.1835]], "relaxed_in": "r²SCAN+U (U = 1 eV on Np)", "starting_structure": "a calculated one from the Alexandria database"}, "values": {"neel_temperature_K": null}, "ground_state": {"method": "r²SCAN+U", "program": "dft", "energy_above_hull_meV_per_atom": 79, "magnetic_order": "antiferromagnetic"}, "notes_on_the_results": {"notes": ["Because of the f moments of Np, none of the figures below is given as a value.", "They are fitted to E = −Σ J e·e over pairs of unit vectors, so a positive J favours parallel spins. There are 7 couplings, out to 7.1 Å, which take in those of longer bonds. The fit misses the energies by 0.00 meV per spin, where those energies span 3.3 meV per spin. The spins are Np 4.0 μB, by the orders' net moments. Spin–orbit coupling is left out, and the functional describes the f moments of Np badly, so what follows may be far from the truth.", "The chief couplings in meV, each with the first atom's number of such neighbours and how their spins lie: Np–Np −0.53 (2 at 3.97 Å, opposed), +0.71 (2 at 4.63 Å, parallel), +0.87 (1 at 4.66 Å, parallel), 0.00 (4 at 6.10 Å, opposed), 0.00 (2 at 6.57 Å, parallel), +0.01 (4 at 7.12 Å, opposed).", "All of one atom's couplings add up to: Np +3.31 meV. In such a sum each counts as positive where it favours this order. In the model, parallel spins lie 1.0 meV per spin above this order, with the structure held.", "In the model this order is stable against every small turn, so no spiral, canting or other order lies lower.", "In a classical Monte Carlo (UppASD) it orders at 8.4 K, against 13 K in mean field. The Curie–Weiss temperature is +4.9 K for these classical spins.", "Magnons, by UppASD's linear spin-wave theory without anisotropy: their band is 2.8 meV wide, and long waves travel at 0.42 km/s in the fastest direction and 0.29 in the slowest.", "The remaining notes are on the crystal's structure and ground state.", "The crystal's relaxation began in space group Cmmm with 10 atoms in the primitive cell, and didn't keep that symmetry."]}, "run_times": {"this_property": ["r²SCAN+U single point, 4 runs (20 atoms, 24 k-points, spin-polarised): 3.0 to 4.7 min each on 4 vCPUs (Intel Xeon), summing to 16 min.", "r²SCAN+U single point, 10 runs (40 atoms, spin-polarised): from 43 s to 3.7 min (both of those: 12 k-points) on 16 vCPUs, summing to 22 min.", "UppASD, classical Heisenberg Monte Carlo temperature scan with the model's ground state and spin waves (4 spins and 30 couplings per cell, supercells of some thousands of spins): 22 s on 16 vCPUs (AMD EPYC).", "Together these used 6.9 vCPU-hours."]}}